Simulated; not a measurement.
{"formula": "Zr3Cu4P2", "space_group": "P-62m", "property": "optical response and colour of a metal", "method": {"name": "r²SCAN", "program": "dft", "known_error": "In our tests on 21 metals, its reflectance near 633 nm missed the measured one by 4 percentage points in the median, but by 19 to 28 in copper, TiN and AuAl₂, and in an earlier test by 38 in VN."}, "notes": ["The spectrum is that of independent particles, without local fields or spin–orbit coupling. The free electrons' damping isn't calculated, but taken as 0.1 eV. The transitions between bands are smeared by 0.1 eV, and their lifetimes, which would smooth peaks and dips, are left out.", "A reflectance is a flat surface's at normal incidence, and the colour is that of its mirror reflection in daylight. They and ε are means over polarisations. The film is free-standing and has that mean ε, and the sunlight is AM1.5G. The sphere is far smaller than the wavelength, and a value for a range is a mean over photon energy.", "r²SCAN puts the filled d bands of Cu too high, so any transitions from them begin too low, in a true metal by some tenths of an eV.", "The lowest plasmon is taken as the first energy at which ε₁ rises through zero with an ε₂ under 2, or under 5 if that zero is sharp. The strongest peak of energy loss can lie far higher. Over 8 eV ε₁ often grazes zero, so the plasmon can be many eV wide, and another zero could have counted. Its energy hasn't been tested against measurement."], "values": {"unscreened_plasma_energy_of_free_electrons_eV": 2.92, "least_unscreened_plasma_energy_over_polarisations_eV": 2.29, "polarisation_of_plasmon_and_onset": "along c", "lowest_plasmon_eV": 16.97, "interband_onset_eV": null, "reflectance_percent": {"450 nm": 49, "550 nm": 48, "633 nm": 50, "650 nm": 51}, "permittivity_at_633_nm": {"ε1": 7.9, "ε2": 20}, "interband_ε2": {"0.5 eV": 31, "0.75 eV": 26, "1 eV": 22, "1.25 eV": 21, "1.5 eV": 20, "2 eV": 20, "3 eV": 14, "5 eV": 10}, "colour_CIELAB": {"L*": 76, "a*": 0, "b*": 0, "C*": 0}, "sunlight_absorbed_by_an_opaque_piece_percent": 49, "daylight_through_a_10_nm_film_percent": 21, "width_of_hyperbolic_range_eV": 0.0, "absorption_of_a_small_sphere_in_water_um2_per_um3": {"400 to 700 nm": 13, "700 to 1350 nm": 4.5}, "mean_interband_ε2_from_800_to_2500_nm": 24}, "structure": {"cell": {"a": 6.287, "c": 3.915}, "sites": [["Zr", "3f", 0.4158, 0, 0], ["Cu", "1a", 0, 0, 0], ["Cu", "3g", 0.7538, 0, 0.5], ["P", "2d", "1/3", "2/3", 0.5]], "relaxed_in": "r²SCAN", "starting_structure": "a calculated one from the Alexandria database"}, "ground_state": {"method": "r²SCAN", "program": "dft", "energy_above_hull_meV_per_atom": 42, "magnetic_order": "none"}, "notes_on_the_results": {"notes": ["The free electrons' plasma energy is 2.92 eV (2.3 across c and 3.9 along c). The plasmon is given for light polarised along c, where the crystal conducts best. That polarisation's ε₁ first rises through zero at 0.80 eV, but with an ε₂ of 16 that is too damped to count as a plasmon. The lowest zero that is sharp, or has little loss, is the plasmon at 16.97 eV.", "For light polarised along c, the ε₂ of the transitions between bands is already over 1 at 0.3 eV, the lowest energy that is looked at, so no onset is given. A clear window, in which it stays under 1 just above the plasmon, is looked for only where the plasmon lies under 5 eV.", "At 633 nm, depending on the polarisation, it reflects 51% across c and 47% along c, a contrast of 4 points.", "The absorption of a small sphere of it in water has no strong, clear peak between 0.5 and 5 eV, but rises to 46 μm² per μm³ by 5 eV. The sphere's plasmon needs ε₁ near −3.5 and a small ε₂.", "From 4.06 eV to 6.89 eV, ε₁ is negative for one polarisation and positive for another, and that is the widest of several such stretches. But to count as hyperbolic it has to be larger in size than ε₂ in both, and no such range is 0.05 eV wide. Within that stretch it comes nearest at 6.36 eV, where ε is −1.9 + 7.1i across c and 2.1 + 9.0i along c."]}, "run_times": {"this_property": ["r²SCAN single point with independent-particle optics (9 atoms, 539 k-points, 119 bands, k·p interpolation between the k-points): 87 s on 4 vCPUs (Intel Xeon)."]}}